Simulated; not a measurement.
{"formula": "SrMgP2O7", "space_group": "P2_1/c", "property": "phonon spectrum", "method": {"name": "harmonic phonons by finite displacements in r²SCAN", "program": "The DFT code for the forces and phonopy 4.13 for the interpolation, with our own scripts for the force constants and sums", "known_error": "In our tests of r²SCAN on insulators without moments, the highest optical frequency at Γ, without any longitudinal shift, was typically 1.3% from the measured one (91 crystals) and the entropy at 298 K 1.2% (62), with nine in ten within about 6 and 4%, but one soft polar mode was 30% too low."}, "notes": ["The force constants are from frozen waves at 8 distinct wavevectors, on a superlattice that is at least 10 Å across.", "The LO–TO splitting is from Born charges and ε∞ found by perturbation theory with r²SCAN.", "The optical frequencies at Γ are without the shift of the longitudinal modes.", "The sums over the modes are given whether or not the crystal survives to each temperature, and leave out anharmonicity and thermal expansion.", "An instability between the calculated wavevectors could be missed, as could a weak one to a uniform strain.", "The Debye temperature is that of a Debye spectrum with the same mean frequency, and can lie far from the usual one, which rests on the sound waves.", "The dispersion's lines are in the reciprocal axes of the conventional cell, and run from Γ up to the wave that doubles the primitive cell. A point with * is interpolated, which is least sure for the lowest branches, and can make a real mode imaginary. At ζ = 0 the longitudinal modes have their shift for that direction. Only the lowest and the highest modes are listed, and … stands for the rest.", "Wavevectors q are in the reciprocal axes of the conventional cell.", "The remaining notes are on the crystal's structure and ground state.", "The gap in r²SCAN is typically 20 to 30% too narrow, by our tests."], "structure": {"cell": {"a": 5.312, "b": 8.291, "c": 13.748, "beta": 112.15}, "sites": [["Sr", "4e", 0.0077, 0.1609, 0.2213], ["Mg", "4e", 0.2854, 0.6493, 0.6089], ["P", "4e", 0.3355, 0.2, 0.02], ["P", "4e", 0.4218, 0.0352, 0.6672], ["O", "4e", 0.1081, 0.1892, 0.9123], ["O", "4e", 0.203, 0.0635, 0.7109], ["O", "4e", 0.2748, 0.0966, 0.1007], ["O", "4e", 0.312, 0.6165, 0.7642], ["O", "4e", 0.3239, 0.1143, 0.5526], ["O", "4e", 0.3797, 0.668, 0.4773], ["O", "4e", 0.4734, 0.6409, 0.1534]], "relaxed_in": "r²SCAN", "starting_structure": "a measured one from the Crystallography Open Database"}, "values": {"has_imaginary_modes": false, "highest_frequency_cm-1": 1213, "optical_frequencies_at_gamma_cm-1": [64, 72, 88, 91, 96, 98, 99, 104, 111, 113, 118, 119, 122, 123, 128, 129, 135, 136, 137, 153, 155, 156, 160, 166, 166, 169, 174, 177, 179, 184, 185, 189, 198, 201, 208, 212, 214, 218, 218, 239, 243, 265, 272, 283, 288, 298, 307, 310, 314, 319, 322, 325, 327, 337, 338, 349, 349, 359, 370, 371, 375, 380, 388, 388, 393, 400, 400, 409, 410, 431, 434, 442, 447, 497, 497, 497, 499, 523, 533, 537, 541, 542, 550, 551, 551, 551, 553, 558, 581, 583, 588, 588, 593, 623, 631, 639, 643, 736, 738, 759, 761, 944, 944, 960, 968, 1006, 1008, 1010, 1013, 1041, 1044, 1060, 1063, 1076, 1082, 1093, 1097, 1098, 1098, 1103, 1104, 1119, 1128, 1128, 1155, 1156, 1183, 1190, 1192], "highest_longitudinal_frequency_at_gamma_cm-1": 1213, "frequencies_at_zone_boundary_cm-1": {"q = (0, 0, 1/2)": [42, 42, 47, 47, 66, 66, 91, 91, 101, 101, 106, 106, 113, 113, 128, 128, 133, 133, 135, 135, 139, 139, 147, 147, 161, 161, 171, 171, 174, 174, 175, 175, 184, 184, 196, 196, 202, 202, 213, 213, 220, 220, 243, 243, 269, 269, 286, 286, 304, 304, 316, 316, 321, 321, 330, 330, 337, 337, 358, 358, 363, 363, 374, 374, 382, 382, 396, 396, 400, 400, 410, 410, 433, 433, 445, 445, 497, 497, 498, 498, 537, 537, 541, 541, 547, 547, 550, 550, 553, 553, 578, 578, 586, 586, 590, 590, 627, 627, 642, 642, 740, 740, 760, 760, 951, 951, 969, 969, 1007, 1007, 1013, 1013, 1048, 1048, 1062, 1062, 1079, 1079, 1097, 1097, 1100, 1100, 1103, 1103, 1124, 1124, 1156, 1156, 1182, 1182, 1192, 1192], "q = (0, 1/2, 0)": [56, 56, 74, 74, 81, 81, 86, 86, 103, 103, 111, 111, 113, 113, 122, 122, 131, 131, 133, 133, 139, 139, 141, 141, 158, 158, 166, 166, 173, 173, 182, 182, 187, 187, 193, 193, 207, 207, 220, 220, 224, 224, 247, 247, 255, 255, 270, 270, 310, 310, 312, 312, 318, 318, 328, 328, 331, 331, 344, 344, 361, 361, 372, 372, 378, 378, 391, 391, 404, 404, 413, 413, 447, 447, 450, 450, 500, 500, 506, 506, 526, 526, 538, 538, 552, 552, 558, 558, 568, 568, 577, 577, 583, 583, 591, 591, 625, 625, 631, 631, 747, 747, 759, 759, 939, 939, 984, 984, 1005, 1005, 1016, 1016, 1045, 1045, 1063, 1063, 1081, 1081, 1092, 1092, 1101, 1101, 1106, 1106, 1121, 1121, 1133, 1133, 1190, 1190, 1203, 1203], "q = (0, 1/2, 1/2)": [63, 63, 78, 78, 80, 80, 89, 89, 97, 97, 107, 107, 115, 115, 124, 124, 131, 131, 136, 136, 137, 137, 146, 146, 156, 156, 165, 165, 167, 167, 172, 172, 196, 196, 198, 198, 205, 205, 218, 218, 226, 226, 247, 247, 260, 260, 263, 263, 308, 308, 313, 313, 320, 320, 327, 327, 334, 334, 346, 346, 359, 359, 371, 371, 384, 384, 388, 388, 404, 404, 413, 413, 447, 447, 450, 450, 499, 499, 506, 506, 528, 528, 542, 542, 548, 548, 559, 559, 566, 566, 574, 574, 584, 584, 588, 588, 626, 626, 630, 630, 748, 748, 759, 759, 941, 941, 979, 979, 1006, 1006, 1014, 1014, 1048, 1048, 1064, 1064, 1082, 1082, 1091, 1091, 1101, 1101, 1103, 1103, 1124, 1124, 1133, 1133, 1194, 1194, 1199, 1199], "q = (1/2, 0, 0)": [78, 82, 85, 85, 96, 100, 101, 101, 104, 105, 107, 108, 118, 120, 124, 129, 130, 139, 140, 142, 145, 148, 153, 156, 159, 164, 166, 168, 174, 188, 192, 196, 198, 198, 200, 205, 206, 208, 214, 216, 228, 230, 239, 241, 244, 249, 264, 271, 282, 285, 290, 305, 317, 321, 323, 326, 338, 339, 343, 358, 368, 370, 370, 372, 380, 380, 396, 397, 398, 407, 408, 409, 441, 441, 446, 448, 495, 496, 496, 502, 528, 530, 532, 537, 543, 545, 551, 556, 559, 564, 566, 569, 585, 591, 598, 600, 625, 630, 632, 636, 743, 746, 750, 753, 939, 941, 945, 947, 1008, 1010, 1010, 1011, 1044, 1047, 1049, 1052, 1091, 1092, 1092, 1098, 1112, 1114, 1117, 1121, 1140, 1141, 1165, 1166, 1168, 1179, 1197, 1201], "q = (1/2, 0, 1/2)": [80, 80, 88, 88, 93, 93, 104, 104, 107, 107, 109, 109, 119, 119, 128, 128, 136, 136, 137, 137, 146, 146, 156, 156, 166, 166, 171, 171, 176, 176, 187, 187, 195, 195, 199, 199, 206, 206, 224, 224, 233, 233, 235, 235, 243, 243, 271, 271, 285, 285, 301, 301, 320, 320, 323, 323, 335, 335, 356, 356, 365, 365, 368, 368, 388, 388, 391, 391, 402, 402, 409, 409, 442, 442, 448, 448, 495, 495, 499, 499, 529, 529, 532, 532, 548, 548, 551, 551, 562, 562, 569, 569, 588, 588, 597, 597, 627, 627, 635, 635, 744, 744, 751, 751, 942, 942, 944, 944, 1009, 1009, 1010, 1010, 1046, 1046, 1050, 1050, 1091, 1091, 1096, 1096, 1113, 1113, 1121, 1121, 1138, 1138, 1162, 1162, 1180, 1180, 1198, 1198], "q = (1/2, 1/2, 0)": [87, 87, 91, 91, 93, 93, 100, 100, 109, 109, 111, 111, 122, 122, 130, 130, 137, 137, 143, 143, 149, 149, 158, 158, 167, 167, 174, 174, 183, 183, 185, 185, 192, 192, 197, 197, 203, 203, 224, 224, 233, 233, 236, 236, 243, 243, 255, 255, 283, 283, 298, 298, 325, 325, 329, 329, 337, 337, 348, 348, 361, 361, 368, 368, 370, 370, 390, 390, 396, 396, 418, 418, 452, 452, 456, 456, 497, 497, 505, 505, 528, 528, 533, 533, 548, 548, 555, 555, 562, 562, 581, 581, 589, 589, 593, 593, 620, 620, 625, 625, 748, 748, 750, 750, 940, 940, 948, 948, 1007, 1007, 1010, 1010, 1046, 1046, 1052, 1052, 1092, 1092, 1096, 1096, 1110, 1110, 1123, 1123, 1151, 1151, 1164, 1164, 1173, 1173, 1190, 1190], "q = (1/2, 1/2, 1/2)": [88, 88, 89, 89, 95, 95, 99, 99, 109, 109, 113, 113, 128, 128, 132, 132, 139, 139, 142, 142, 149, 149, 157, 157, 162, 162, 177, 177, 180, 180, 185, 185, 187, 187, 199, 199, 202, 202, 224, 224, 235, 235, 237, 237, 247, 247, 249, 249, 287, 287, 296, 296, 327, 327, 328, 328, 337, 337, 346, 346, 359, 359, 368, 368, 374, 374, 390, 390, 395, 395, 418, 418, 452, 452, 455, 455, 499, 499, 503, 503, 530, 530, 531, 531, 550, 550, 553, 553, 564, 564, 577, 577, 591, 591, 594, 594, 620, 620, 625, 625, 748, 748, 750, 750, 941, 941, 947, 947, 1006, 1006, 1010, 1010, 1047, 1047, 1051, 1051, 1094, 1094, 1094, 1094, 1115, 1115, 1117, 1117, 1154, 1154, 1162, 1162, 1174, 1174, 1190, 1190]}, "dispersion_cm-1": {"(ζ, 0, 0)": {"ζ = 0": [0, 0, 0, 64, 72, 88, 91, 97, 98, 99, 104, 111, 113, 119, 122, 122, 123, "…", 1156, 1183, 1186, 1190, 1209], "ζ = 1/4*": [56, 58, 72, 75, 84, 91, 98, 98, 101, 105, 111, 116, 116, 122, 123, 126, "…", 1158, 1174, 1185, 1193, 1204], "ζ = 1/2": [78, 82, 85, 85, 96, 100, 101, 101, 104, 105, 107, 108, 118, 120, 124, "…", 1166, 1168, 1179, 1197, 1201]}, "(0, ζ, 0)": {"ζ = 0": [0, 0, 0, 64, 72, 88, 91, 96, 98, 100, 104, 113, 114, 118, 119, 122, 123, "…", 1155, 1176, 1190, 1192, 1211], "ζ = 1/4*": [31, 41, 58, 68, 77, 85, 88, 92, 98, 102, 108, 108, 113, 116, 120, "…", 1144, 1185, 1191, 1196, 1209], "ζ = 1/2": [56, 56, 75, 75, 81, 81, 86, 86, 103, 103, 111, 111, 113, 113, 122, 122, 131, 131, 133, 133, 139, 139, 141, 141, 158, 158, 166, 166, 173, 173, "…", 1106, 1106, 1121, 1121, 1133, 1133, 1190, 1190, 1203, 1203]}, "(0, 0, ζ)": {"ζ = 0": [0, 0, 0, 64, 72, 88, 91, 97, 98, 99, 104, 111, 113, 119, 122, 123, 128, "…", 1156, 1182, 1183, 1190, 1193], "ζ = 1/4*": [22, 24, 35, 59, 64, 84, 89, 95, 99, 99, 105, 108, 112, 119, 124, "…", 1156, 1182, 1183, 1191, 1193], "ζ = 1/2": [42, 42, 47, 47, 66, 66, 91, 91, 101, 101, 106, 106, 113, 113, 128, 128, 133, 133, 135, 135, 139, 139, 147, 147, 161, 161, 171, 171, 174, 174, "…", 1103, 1103, 1124, 1124, 1156, 1156, 1182, 1182, 1192, 1192]}}, "density_of_states": {"bin_width_cm-1": 100, "percent_of_modes": [6, 21, 11, 14, 7, 13, 3, 3, 0, 3, 9, 9, 0]}, "mean_frequency_cm-1": 490, "mean_frequency_by_element_cm-1": {"Sr": 130, "Mg": 322, "P": 648, "O": 520}, "debye_temperature_of_the_mean_frequency_K": 939, "widest_gap_cm-1": 177, "branch_groups": [{"branches": 76, "range_cm-1": [0, 457], "kinetic_energy_percent": {"O": 58, "Sr": 16, "Mg": 15, "P": 11}}, {"branches": 4, "range_cm-1": [494, 509], "kinetic_energy_percent": {"O": 90}}, {"branches": 16, "range_cm-1": [523, 600], "kinetic_energy_percent": {"O": 73, "P": 24}}, {"branches": 4, "range_cm-1": [619, 644], "kinetic_energy_percent": {"O": 74, "P": 21}}, {"branches": 4, "range_cm-1": [736, 761], "kinetic_energy_percent": {"O": 53, "P": 46}}, {"branches": 4, "range_cm-1": [938, 995], "kinetic_energy_percent": {"O": 78, "P": 22}}, {"branches": 4, "range_cm-1": [1005, 1020], "kinetic_energy_percent": {"O": 97}}, {"branches": 4, "range_cm-1": [1041, 1064], "kinetic_energy_percent": {"O": 76, "P": 24}}, {"branches": 16, "range_cm-1": [1076, 1213], "kinetic_energy_percent": {"O": 58, "P": 42}}], "zero_point_energy_meV_per_atom": 91.1, "vibrational_free_energy_meV_per_atom": {"50 K": 91, "100 K": 90, "200 K": 82, "298 K": 67, "600 K": -7, "1000 K": -158}, "vibrational_entropy_J_per_K_mol_atoms": {"50 K": 1.1, "100 K": 4.2, "200 K": 11.0, "298 K": 16.7, "600 K": 30.1, "1000 K": 41.7}, "isochoric_heat_capacity_J_per_K_mol_atoms": {"50 K": 2.6, "100 K": 6.8, "200 K": 12.7, "298 K": 16.3, "600 K": 21.5, "1000 K": 23.5}, "isochoric_specific_heat_at_298_K_J_per_g_K": 0.628, "mean_on_site_force_constant_N_per_m": {"Sr": 107, "Mg": 171, "P": 1043, "O": 363}, "rms_displacement_along_one_axis_at_298_K_Å": {"Sr": 0.089, "Mg": 0.083, "P": 0.072, "O": 0.097}, "rms_displacement_along_one_axis_at_0_K_Å": {"Sr": 0.042, "Mg": 0.052, "P": 0.041, "O": 0.059}, "rms_displacement_by_axis_at_298_K_Å": {"Sr": {"a": 0.079, "b": 0.085, "c": 0.095}, "Mg": {"a": 0.085, "b": 0.077, "c": 0.082}, "P": {"a": 0.072, "b": 0.07, "c": 0.071}, "O": {"a": 0.099, "b": 0.092, "c": 0.096}}}, "ground_state": {"method": "r²SCAN", "program": "dft", "energy_above_hull_meV_per_atom": 0, "magnetic_order": "none"}, "notes_on_the_results": {"notes": ["The zone's boundary is listed only where a wave doubles the cell. The softest mode there has 39% of its kinetic energy on Sr, 35% on O and 19% on P, and moves the atoms mostly along b. Sr moves furthest."]}, "run_times": {"this_property": ["r²SCAN single point, 301 runs: from 14 s (44 atoms, 32 k-points) to 56 s (88 atoms, 16 k-points) on 16 vCPUs (AMD EPYC), summing to 2.8 h.", "r²SCAN DFPT permittivity and Born charges with their ground state (44 atoms, 24 k-points, further k-points of its own for the field's response): 41 s on 16 vCPUs (AMD EPYC).", "phonopy, phonon spectrum and thermal properties from given force constants (44 atoms): 11 s on 4 vCPUs (AMD EPYC).", "phonopy, phonon density of states from given force constants (44 atoms): 4 s on 4 vCPUs (AMD EPYC).", "phonopy, phonon dispersion from given force constants (44 atoms): 2 s on 4 vCPUs (AMD EPYC).", "Together these used 45 vCPU-hours."]}}